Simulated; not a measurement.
{"formula": "Cs4Rb3NaCl8", "space_group": "R-3m", "property": "spin–orbit splittings at the band edges", "method": {"name": "r²SCAN with spin–orbit coupling", "program": "dft", "known_error": "In our tests on 11 semiconductors with no atom heavier than tellurium, r²SCAN's split-off energies were typically 5% under the measured ones (in Carrier and Wei, arXiv:cond-mat/0403409), while its gaps are usually too narrow, and its spin splittings have had only one test against measurement (Sakano et al., arXiv:1205.3005)."}, "notes": ["The bands, and so the gap, were made self-consistent with spin–orbit coupling, with no atom moved.", "The crystal has an inversion, which with time reversal keeps every level twofold, so no band's spins are split.", "The remaining notes are on the crystal's structure and ground state.", "The gap of a halide in r²SCAN+rVV10 is typically 25 to 35% too narrow, by our tests."], "values": {"r²SCAN_gap_without_the_coupling_eV": 5.44, "r²SCAN_gap_with_the_coupling_eV": 5.4, "valence_top_at": "Γ", "conduction_bottom_at": "Γ", "valence_spin_splitting_meV": 0, "valence_spin_splitting_coefficient_α_eV_Å": 0, "conduction_spin_splitting_meV": 0, "conduction_spin_splitting_coefficient_α_eV_Å": 0}, "structure": {"cell": {"a": 9.315, "c": 23.244}, "sites": [["Cs", "3a", 0, 0, 0], ["Cs", "9e", 0.5, 0, 0], ["Rb", "9d", 0.5, 0, 0.5], ["Na", "3b", 0, 0, 0.5], ["Cl", "6c", 0, 0, 0.2442], ["Cl", "18h", 0.1576, 0.8424, 0.5736]], "relaxed_in": "r²SCAN+rVV10", "starting_structure": "a calculated one from the Alexandria database"}, "ground_state": {"method": "r²SCAN+rVV10", "program": "dft", "energy_above_hull_meV_per_atom": 53, "magnetic_order": "none"}, "notes_on_the_results": {"notes": ["Without the coupling, neither edge is a threefold level that lies clear of the other bands, so no split-off energy is given."]}, "run_times": {"this_property": ["r²SCAN single point, 2 runs (16 atoms): 9 s (16 k-points) and 21 s (4×4×4 k-mesh) on 4 vCPUs (Intel Xeon).", "r²SCAN single point with band energies (16 atoms, 16 k-points, bands at 30 k-points): 11 s on 16 vCPUs (Intel Xeon).", "r²SCAN single point with band energies (16 atoms, 16 k-points, bands at 14 k-points): 19 s on 4 vCPUs (Intel Xeon).", "r²SCAN+SOC single point with band energies (16 atoms, 16 k-points, with a search for the band edges over many further k-points): 26 s on 16 vCPUs (Intel Xeon).", "Together these used 13 vCPU-minutes."]}}